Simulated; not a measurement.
{"formula": "LaFeIrO6", "space_group": "P312", "property": "electronic permittivity and Born charges", "method": {"name": "HSE06 perturbation theory, with the ions held, on the structure from r²SCAN+U (U = 2.5 eV on Fe), in its magnetic order", "program": "dft", "known_error": "In our tests of HSE06 on 15 magnetic insulators, beside four in which it gave no value or didn't finish, the electronic permittivity was typically 6% from the measured one, and no crystal's mean error was much over 10%, except in two compounds of Eu, whose values were 20 and 51% too high, but no tested crystal had a moment on a 4d or 5d metal."}, "notes": ["The indices and the reflectance, at normal incidence, hold well below the gap and above the vibrations, and the polarisability is by Clausius and Mossotti's relation. A single permittivity is a mean over directions, and the single index and the reflectance follow from the mean electronic permittivity. The principal indices are listed lowest first, and the birefringence is their spread.", "Tensors have x along a and y in the plane of a and b, and a Born tensor is that of the atom at its site's listed position, with a row for each direction of the field.", "The structure's stability wasn't tested in HSE06.", "The values leave out spin–orbit coupling.", "The remaining notes are on the crystal's structure and ground state.", "The magnetic orders were compared without spin–orbit coupling, which is strong on Ir, and can change which is lowest.", "r²SCAN+U can choose the wrong magnetic order, or give one to a crystal that really has none."], "caution": "Some of these results are doubtful; see the notes after them.", "structure": {"cell": {"a": 5.201, "c": 5.139}, "sites": [["La", "1a", 0, 0, 0], ["Fe", "1d", "1/3", "2/3", 0.5], ["Ir", "1f", "2/3", "1/3", 0.5], ["O", "6l", -0.0116, 0.3651, 0.7093]], "relaxed_in": "r²SCAN+U (U = 2.5 eV on Fe)", "starting_structure": "a guess, made by putting other elements into another crystal's structure, and relaxing or resizing it with learned potentials"}, "values": {"electronic_permittivity": 6.21, "refractive_index": 2.49, "principal_refractive_indices": [2.211, 2.62, 2.62], "birefringence": 0.409, "reflectance_below_the_gap": 0.182, "electronic_polarisability_Å3_per_formula_unit": 18.2, "electronic_permittivity_tensor": [[6.86, 0, 0], [0, 6.86, 0], [0, 0, 4.89]], "born_charges_e": [{"site": "La", "mean": 4.99, "tensor": [[4.36, 0, 0], [0, 4.36, 0], [0, 0, 6.26]]}, {"site": "Fe", "mean": 4.04, "tensor": [[5.45, 0, 0], [0, 5.45, 0], [0, 0, 1.22]]}, {"site": "Ir", "mean": 7.19, "tensor": [[8.14, 0, 0], [0, 8.14, 0], [0, 0, 5.3]]}, {"site": "O", "mean": -2.7, "tensor": [[-3.99, -0.34, -1.02], [-0.43, -2.0, 0.43], [-1.14, 0.64, -2.13]]}]}, "ground_state": {"method": "r²SCAN+U", "program": "dft", "energy_above_hull_meV_per_atom": 10, "magnetic_order": "antiferromagnetic"}, "notes_on_the_results": {"notes": ["Where the gap without exact exchange is narrow or closed, as it is here, HSE06's electronic permittivity can be far off.", "The remaining notes are on the crystal's structure and ground state.", "The crystal has moments on Ir, which has no U, and in our tests on such compounds the gap in r²SCAN+U was typically a third of HSE06's."]}, "run_times": {"this_property": ["HSE06 single point (18 atoms, 48 k-points, spin-polarised): 45 s on 16 vCPUs (AMD EPYC).", "HSE06 DFPT permittivity and Born charges with their ground state (18 atoms, 48 k-points, further k-points of its own for the field's response, spin-polarised): 4.8 min on 32 vCPUs (AMD EPYC).", "Together these used 2.8 vCPU-hours."]}}